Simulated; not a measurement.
{"formula": "Pr2InGe2", "space_group": "P4/mbm", "property": "plasma frequency and Fermi velocity", "method": {"name": "r²SCAN", "program": "Our DFT code and BoltzTraP2 26.3.1", "known_error": "In our tests on 28 metals, its plasma frequencies missed the measured ones by 13% in the median and were mostly too high, most of all in the magnets Fe and FeSn, at 1.7 and 2.6 times the measured."}, "notes": ["BoltzTraP2 interpolated the bands from 216 irreducible k-points. The sums over the Fermi surface are at 300 K, without spin–orbit coupling. The plasma frequency is Drude's, unscreened. All electrons are taken to have one mean free path λ, which isn't calculated. Correlations that make electrons heavier are left out.", "The remaining notes are on the crystal's structure and ground state.", "Pr is calculated as trivalent, with its 4f electrons held in the core, so their moment and levels are left out. Its PAW file is pslibrary's, regenerated with an added f projector that was set by agreement with VASP."], "structure": {"cell": {"a": 7.609, "c": 4.386}, "sites": [["Pr", "4g", 0.1805, 0.6805, 0], ["In", "2b", 0, 0, 0.5], ["Ge", "4h", 0.3834, 0.8834, 0.5]], "relaxed_in": "r²SCAN", "starting_structure": "a measured one from the Crystallography Open Database"}, "values": {"plasma_frequency_eV": 3.37, "rms_fermi_velocity_1e5_m_per_s": 5.17, "resistivity_times_mean_free_path_1e-16_ohm_m2": 23.1, "lowest_plasma_frequency_eV": 2.92, "highest_plasma_frequency_eV": 4.13, "resistivity_times_mean_free_path_along_best_axis_1e-16_ohm_m2": 15.2, "resistivity_times_mean_free_path_along_worst_axis_1e-16_ohm_m2": 31.3}, "ground_state": {"method": "r²SCAN", "program": "our DFT code", "energy_above_hull_meV_per_atom": 0, "magnetic_order_without_4f_moments": "none"}, "notes_on_the_results": {"notes": ["The plasma frequency is 2.92 eV in the ab plane and 4.13 along c, with a root mean square of 3.37. On their own k-mesh, these sums have 0.41 states per eV and atom at the Fermi level.", "The resistivity times λ is 31.3 × 10⁻¹⁶ Ω m² in the ab plane and 15.2 along c, with a harmonic mean of 23.1."]}, "run_times": {"this_property": ["Our DFT code, r²SCAN single point with band energies (10 atoms, 225 k-points, bands at 42 k-points): 16 s on 4 vCPUs (AMD EPYC).", "Our DFT code, r²SCAN single point with band energies, 4 runs (10 atoms, 225 k-points): from 7 s (bands at 96 k-points) to 15 s (bands at 320 k-points) on 16 vCPUs (AMD EPYC), summing to 44 s.", "BoltzTraP2, band interpolation and Boltzmann transport, 3 runs (10 atoms): from 2 s (4 bands, 42 irreducible k-points) to 3 s (5 bands, 216 irreducible k-points) on 4 vCPUs (AMD EPYC), summing to 7 s.", "Together these used 13 vCPU-minutes."]}}